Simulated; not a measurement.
{"formula": "YCoO3", "space_group": "Pnma", "property": "phonon spectrum", "method": {"name": "harmonic phonons by finite displacements in r²SCAN+U", "program": "The DFT code for the forces and phonopy 4.13 for the interpolation, with our own scripts for the force constants and sums", "known_error": "In our tests of r²SCAN on insulators without moments, the highest optical frequency at Γ, without any longitudinal shift, was typically 1.3% from the measured one (91 crystals) and the entropy at 298 K 1.2% (62), with nine in ten within about 6 and 4%, but one soft polar mode was 30% too low."}, "notes": ["The force constants are from frozen waves at 12 distinct wavevectors, on a superlattice that is at least 10 Å across.", "The LO–TO splitting is from Born charges and ε∞ found by perturbation theory with r²SCAN+U.", "The optical frequencies at Γ are without the shift of the longitudinal modes.", "The sums over the modes are given whether or not the crystal survives to each temperature, and leave out anharmonicity and thermal expansion.", "An instability between the calculated wavevectors could be missed, as could a weak one to a uniform strain.", "The Debye temperature is that of a Debye spectrum with the same mean frequency, and can lie far from the usual one, which rests on the sound waves.", "The dispersion's lines are in the reciprocal axes of the conventional cell, and run from Γ up to the wave that doubles the primitive cell. A point with * is interpolated, which is least sure for the lowest branches, and can make a real mode imaginary. At ζ = 0 the longitudinal modes have their shift for that direction.", "Wavevectors q are in the reciprocal axes of the conventional cell.", "The remaining notes are on the crystal's structure and ground state.", "A real form can lie above another if it is made at high pressure or temperature. DFT can also misrank two forms, as r²SCAN puts rutile above anatase, and hcp Co above bcc.", "In a compound of low-spin Fe, Co or Ni without moments, the gap in r²SCAN+U can be too wide as well as too narrow."], "caution": "The crystal's structure or ground state is in some doubt; see the notes after the results.", "structure": {"cell": {"a": 5.404, "b": 7.372, "c": 5.145}, "sites": [["Y", "4c", 0.0678, 0.25, 0.4825], ["Co", "4a", 0, 0, 0], ["O", "4c", 0.4737, 0.25, 0.5961], ["O", "8d", 0.2004, 0.5488, 0.6956]], "relaxed_in": "r²SCAN+U (U = 2.3 eV on Co)", "starting_structure": "a calculated one from the Materials Project"}, "values": {"has_imaginary_modes": false, "highest_frequency_cm-1": 693, "optical_frequencies_at_gamma_cm-1": [124, 146, 146, 166, 180, 191, 196, 206, 211, 213, 217, 218, 226, 238, 259, 282, 290, 291, 311, 321, 326, 337, 338, 340, 349, 352, 355, 362, 378, 381, 420, 429, 431, 438, 456, 502, 514, 516, 517, 518, 527, 529, 534, 537, 543, 556, 560, 572, 574, 579, 583, 585, 590, 592, 653, 669, 680], "highest_longitudinal_frequency_at_gamma_cm-1": 693, "frequencies_at_zone_boundary_cm-1": {"q = (0, 1/2, 0)": [86, 86, 97, 97, 155, 155, 164, 164, 180, 180, 202, 202, 212, 212, 224, 224, 265, 265, 293, 293, 304, 304, 306, 306, 339, 339, 342, 342, 365, 365, 374, 374, 414, 414, 437, 437, 441, 441, 512, 512, 515, 515, 517, 517, 539, 539, 544, 544, 560, 560, 568, 568, 578, 578, 593, 593, 673, 673, 684, 684], "q = (1/2, 0, 1/2)": [103, 103, 127, 127, 148, 148, 151, 151, 167, 167, 208, 208, 210, 210, 229, 229, 263, 263, 278, 278, 278, 278, 284, 284, 318, 318, 339, 339, 388, 388, 393, 393, 414, 414, 453, 453, 454, 454, 464, 464, 516, 516, 522, 522, 543, 543, 552, 552, 560, 560, 586, 586, 587, 587, 597, 597, 648, 648, 673, 673], "q = (1/2, 1/2, 1/2)": [116, 116, 116, 116, 138, 138, 138, 138, 184, 184, 184, 184, 242, 242, 242, 242, 269, 269, 269, 269, 287, 287, 287, 287, 318, 318, 318, 318, 397, 397, 397, 397, 417, 417, 417, 417, 469, 469, 469, 469, 517, 517, 517, 517, 543, 543, 543, 543, 578, 578, 578, 578, 594, 594, 594, 594, 671, 671, 671, 671], "q = (0, 0, 1/2)": [116, 116, 118, 118, 133, 133, 169, 169, 171, 171, 197, 197, 224, 224, 253, 253, 264, 264, 276, 276, 289, 289, 309, 309, 326, 326, 332, 332, 355, 355, 366, 366, 421, 421, 439, 439, 469, 469, 478, 478, 509, 509, 521, 521, 545, 545, 561, 561, 582, 582, 585, 585, 586, 586, 590, 590, 661, 661, 680, 680], "q = (1/2, 0, 0)": [118, 118, 122, 122, 148, 148, 167, 167, 176, 176, 180, 180, 202, 202, 258, 258, 260, 260, 268, 268, 303, 303, 305, 305, 315, 315, 325, 325, 376, 376, 381, 381, 393, 393, 448, 448, 466, 466, 507, 507, 520, 520, 533, 533, 535, 535, 563, 563, 570, 570, 581, 581, 582, 582, 585, 585, 665, 665, 677, 677], "q = (1/2, 1/2, 0)": [119, 119, 119, 119, 140, 140, 140, 140, 188, 188, 188, 188, 251, 251, 251, 251, 276, 276, 276, 276, 286, 286, 286, 286, 314, 314, 314, 314, 382, 382, 382, 382, 421, 421, 421, 421, 486, 486, 486, 486, 518, 518, 518, 518, 558, 558, 558, 558, 571, 571, 571, 571, 586, 586, 586, 586, 680, 680, 680, 680], "q = (0, 1/2, 1/2)": [122, 122, 140, 140, 140, 140, 157, 157, 172, 172, 174, 174, 256, 256, 259, 259, 266, 266, 282, 282, 287, 287, 289, 289, 306, 306, 345, 345, 354, 354, 368, 368, 424, 424, 431, 431, 467, 467, 484, 484, 512, 512, 516, 516, 551, 551, 555, 555, 579, 579, 580, 580, 588, 588, 602, 602, 677, 677, 679, 679]}, "dispersion_cm-1": {"(ζ, 0, 0)": {"ζ = 0": [0, 0, 0, 124, 146, 146, 170, 180, 191, 196, 206, 211, 213, 217, 218, 226, 252, 259, 282, 290, 291, 311, 321, 326, 338, 339, 340, 349, 352, 355, 362, 380, 381, 420, 431, 438, 456, 472, 502, 514, 516, 518, 527, 529, 534, 537, 540, 543, 559, 572, 574, 577, 579, 583, 585, 590, 653, 669, 680, 680], "ζ = 1/4*": [68, 68, 98, 130, 140, 152, 165, 172, 183, 190, 194, 205, 208, 215, 232, 239, 245, 248, 284, 287, 298, 298, 310, 324, 328, 330, 335, 337, 364, 365, 372, 382, 383, 410, 434, 444, 454, 491, 493, 512, 517, 520, 526, 532, 538, 540, 548, 552, 568, 571, 572, 574, 583, 584, 584, 592, 656, 670, 675, 681], "ζ = 1/2": [118, 118, 122, 122, 148, 148, 167, 167, 176, 176, 180, 180, 202, 202, 258, 258, 260, 260, 268, 268, 303, 303, 305, 305, 315, 315, 325, 325, 376, 376, 381, 381, 393, 393, 448, 448, 466, 466, 507, 507, 520, 520, 533, 533, 535, 535, 563, 563, 570, 570, 581, 581, 582, 582, 585, 585, 665, 665, 677, 677]}, "(0, ζ, 0)": {"ζ = 0": [0, 0, 0, 124, 146, 146, 166, 180, 191, 196, 206, 213, 214, 217, 226, 238, 254, 259, 282, 290, 291, 311, 321, 326, 337, 338, 340, 352, 355, 362, 378, 381, 387, 420, 429, 431, 438, 456, 502, 514, 516, 517, 518, 529, 530, 537, 542, 543, 556, 559, 572, 574, 579, 585, 590, 592, 653, 669, 680, 693], "ζ = 1/4*": [45, 51, 88, 117, 133, 148, 165, 178, 186, 192, 206, 208, 213, 217, 219, 235, 259, 272, 275, 291, 293, 304, 318, 322, 330, 337, 345, 353, 357, 367, 375, 375, 398, 425, 426, 433, 439, 452, 506, 514, 515, 516, 516, 526, 532, 538, 546, 550, 551, 557, 570, 573, 579, 586, 589, 592, 659, 674, 680, 690], "ζ = 1/2": [86, 86, 97, 97, 155, 155, 164, 164, 180, 180, 202, 202, 212, 212, 224, 224, 265, 265, 293, 293, 304, 304, 306, 306, 339, 339, 342, 342, 365, 365, 374, 374, 414, 414, 437, 437, 441, 441, 512, 512, 515, 515, 517, 517, 539, 539, 544, 544, 560, 560, 568, 568, 578, 578, 593, 593, 673, 673, 684, 684]}, "(0, 0, ζ)": {"ζ = 0": [0, 0, 0, 124, 146, 146, 166, 181, 191, 196, 206, 211, 217, 218, 226, 238, 248, 259, 282, 290, 291, 311, 321, 335, 337, 340, 349, 352, 355, 357, 362, 378, 384, 420, 429, 431, 438, 456, 502, 514, 516, 517, 518, 527, 534, 536, 543, 556, 559, 568, 572, 579, 583, 585, 590, 592, 653, 669, 669, 680], "ζ = 1/4": [63, 71, 109, 129, 136, 149, 167, 171, 178, 184, 184, 214, 217, 230, 232, 233, 252, 262, 277, 282, 299, 316, 322, 323, 324, 326, 337, 348, 354, 357, 362, 379, 392, 428, 430, 436, 442, 452, 501, 504, 510, 517, 518, 519, 541, 543, 551, 561, 574, 574, 577, 583, 584, 585, 590, 590, 655, 667, 674, 681], "ζ = 1/2": [116, 116, 118, 118, 133, 133, 169, 169, 171, 171, 197, 197, 224, 224, 253, 253, 264, 264, 276, 276, 289, 289, 309, 309, 326, 326, 332, 332, 355, 355, 366, 366, 421, 421, 439, 439, 469, 469, 478, 478, 509, 509, 521, 521, 545, 545, 561, 561, 582, 582, 585, 585, 586, 586, 590, 590, 661, 661, 680, 680]}}, "density_of_states": {"bin_width_cm-1": 40, "percent_of_modes": [0, 1, 3, 8, 8, 5, 8, 9, 5, 7, 5, 5, 7, 8, 14, 0, 5, 1]}, "mean_frequency_cm-1": 383, "mean_frequency_by_element_cm-1": {"Y": 193, "Co": 326, "O": 466}, "debye_temperature_of_the_mean_frequency_K": 736, "widest_gap_cm-1": 46, "branch_groups": [{"branches": 56, "range_cm-1": [0, 602], "kinetic_energy_percent": {"O": 58, "Y": 21, "Co": 21}}, {"branches": 4, "range_cm-1": [648, 693], "kinetic_energy_percent": {"O": 93}}], "zero_point_energy_meV_per_atom": 71.3, "vibrational_free_energy_meV_per_atom": {"50 K": 71, "100 K": 70, "200 K": 64, "298 K": 50, "600 K": -26, "1000 K": -182}, "vibrational_entropy_J_per_K_mol_atoms": {"50 K": 0.6, "100 K": 3.0, "200 K": 9.8, "298 K": 16.4, "600 K": 31.1, "1000 K": 43.2}, "isochoric_heat_capacity_J_per_K_mol_atoms": {"50 K": 1.6, "100 K": 6.1, "200 K": 14.0, "298 K": 18.5, "600 K": 23.0, "1000 K": 24.2}, "isochoric_specific_heat_at_298_K_J_per_g_K": 0.473, "mean_on_site_force_constant_N_per_m": {"Y": 237, "Co": 426, "O": 224}, "rms_displacement_along_one_axis_at_298_K_Å": {"Y": 0.061, "Co": 0.05, "O": 0.068}, "rms_displacement_along_one_axis_at_0_K_Å": {"Y": 0.034, "Co": 0.033, "O": 0.051}, "rms_displacement_by_axis_at_298_K_Å": {"Y": {"a": 0.06, "b": 0.06, "c": 0.063}, "Co": {"a": 0.051, "b": 0.049, "c": 0.051}, "O": {"a": 0.068, "b": 0.068, "c": 0.068}}}, "ground_state": {"method": "r²SCAN+U", "program": "dft", "energy_above_hull_meV_per_atom": 17, "magnetic_order": "none"}, "notes_on_the_results": {"notes": ["The zone's boundary is listed only where a wave doubles the cell. The softest mode there has 54% of its kinetic energy on Y, 24% on Co and 22% on O, and moves the atoms mostly along c. Y moves furthest.", "The remaining notes are on the crystal's structure and ground state.", "The crystal lies 17 meV per atom above another structure of this formula, one from our own calculations in space group P2_1/m."]}, "run_times": {"this_property": ["r²SCAN+U single point (20 atoms, 192 k-points): 38 s on 4 vCPUs (AMD EPYC).", "r²SCAN+U single point, 80 runs: from 24 s (20 atoms, 192 k-points) to 81 s (40 atoms, 96 k-points) on 16 vCPUs, summing to 73 min.", "r²SCAN+U single point, 34 runs (80 atoms, 48 k-points): 57 s to 4.5 min each on 16 vCPUs, summing to 1.7 h.", "r²SCAN+U DFPT permittivity and Born charges with their ground state (20 atoms, 72 k-points, 288-point k-mesh for the field's response in a reduced basis): 2.9 min on 16 vCPUs (AMD EPYC).", "phonopy, phonon spectrum and thermal properties from given force constants (20 atoms): 14 s on 4 vCPUs (Intel Xeon).", "phonopy, phonon density of states from given force constants (20 atoms): 6 s on 4 vCPUs (Intel Xeon).", "phonopy, phonon dispersion from given force constants (20 atoms): 2 s on 4 vCPUs (Intel Xeon).", "Together these used 47 vCPU-hours."]}}